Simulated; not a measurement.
{"formula": "La2RuInC", "space_group": "P4/mmm", "property": "Bader charges", "method": {"name": "r²SCAN, with Bader's analysis of the density", "program": "our DFT code", "known_error": "In our tests on over 100 crystals, our DFT code's and VASP's mean charges of an element differed by 0.01 e in the median, and by about 0.3 e at most, in perchlorates, where our DFT code's match a calculation with all the electrons."}, "notes": ["A Bader charge is not an oxidation state: in a salt it's usually smaller, and in an alloy it also counts how the atoms share the space.", "Our own script averages the atoms' charges, and gives any maximum of the density on a bond between two like atoms of a non-metal or metalloid to those atoms.", "Electrons between the atoms, as in an electride, count as an atom's unless the density has a maximum there."], "structure": {"cell": {"a": 5.435, "c": 3.933}, "sites": [["La", "2e", 0, 0.5, 0.5], ["Ru", "1a", 0, 0, 0], ["In", "1c", 0.5, 0.5, 0], ["C", "1b", 0, 0, 0.5]], "relaxed_in": "r²SCAN", "starting_structure": "a calculated one from the Alexandria database"}, "values": {"mean_charges_e": {"La": 1.44, "Ru": -0.48, "In": -0.99, "C": -1.41}, "mean_basin_volumes_Å3": {"La": 22.9, "Ru": 24.6, "In": 32.5, "C": 13.2}}, "ground_state": {"method": "r²SCAN", "program": "our DFT code", "energy_above_hull_meV_per_atom": 83, "magnetic_order": "none"}, "run_times": {"this_property": ["Our DFT code, r²SCAN single point with Bader charges (5 atoms, 784 k-points): 19 s on 4 vCPUs (AMD EPYC)."]}}